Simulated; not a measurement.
{"formula": "BaYCuCoO5", "space_group": "P4mm", "property": "magnetic ground state among collinear orders", "method": {"name": "r²SCAN+U (U = 2.3 eV on Co)", "program": "dft", "known_error": "On oxides and halides with a U in our tests, it told rightly whether a magnet has a net moment or is an antiferromagnet in 158 of 184, missed measured ordered moments by 0.3 μB on average, and gave an order to 10 of 11 that really have none. Its competing phases and elements may have used any of our builds. Put on one zero, their energies agreed within 0.13 meV per atom in nine of ten, but about one magnetic run in fifty ended in another state."}, "notes": ["The moments are spins alone, and a site's is that within a sphere whose radius is about 0.4 of its atom's shortest bond.", "A label such as O1 counts that element's sites, in the structure's order.", "r²SCAN binds monovalent Cu in oxides too weakly against divalent Cu and the metal, by about 0.1 eV for each Cu atom in our test against measurement. So it makes Cu₂O unstable against CuO and Cu, though the real one is stable."], "caution": "Some of these results are doubtful; see the notes after them.", "values": {"magnetic_order": "antiferromagnetic", "kind_of_order_is_decided_in_this_method": true, "net_moment_μB_per_formula_unit": 0.0, "site_moments_μB": {"Cu": [0.51, -0.51], "Co": [2.71, -2.71], "O1": [0.31, -0.31]}, "list_of_orders": [{"order": "the ground state's order (spins opposed in all of the Co–Co pairs at 3.87 Å and all at 7.65 Å)", "energy_meV_per_magnetic_atom": -132}, {"order": "spins opposed in all of the Co–Co pairs at 3.87 Å and none at 7.65 Å", "energy_meV_per_magnetic_atom": -129}, {"order": "spins opposed in half of the Co–Co pairs at 3.87 Å and all at 7.65 Å (0.1 μB on Cu)", "energy_meV_per_magnetic_atom": -61}, {"order": "spins opposed in half of the Co–Co pairs at 3.87 Å and none at 7.65 Å (0.1 μB on Cu)", "energy_meV_per_magnetic_atom": -58}, {"order": "parallel spins (0.1 μB on Cu)", "energy_meV_per_magnetic_atom": 0}]}, "structure": {"cell": {"a": 3.866, "c": 7.622}, "sites": [["Ba", "1a", 0, 0, 0], ["Y", "1a", 0, 0, 0.4782], ["Cu", "1b", 0.5, 0.5, 0.2634], ["Co", "1b", 0.5, 0.5, 0.7228], ["O", "1b", 0.5, 0.5, 0.9567], ["O", "2c", 0.5, 0, 0.2835], ["O", "2c", 0.5, 0, 0.6543]], "relaxed_in": "r²SCAN+U (U = 2.3 eV on Co)", "starting_structure": "a calculated one from the Alexandria database"}, "ground_state": {"method": "r²SCAN+U", "program": "dft", "energy_above_hull_meV_per_atom": 1}, "notes_on_the_results": {"notes": ["By their coarse meshes of k-points, the list's energies can be several meV off.", "One compound that might be among its lowest competing phases, Cu₅Co₁₉O₃₂ (structure by analogy, space group R3m, with 56 atoms in its primitive cell), went uncalculated, so the energy above the hull may be too low.", "Spins are opposed in all of the Co–Cu pairs at 3.50 Å and in all of the Co–Co pairs at 3.87 Å. The spins form (111) layers 1.2 to 1.4 Å apart, two up and two down. The pairs that O bridges at over 140° are Co–O–Co at 3.87 Å (150°), all opposed; Cu–O–Cu at 3.87 Å (171°), all opposed; and Co–O–Cu at 4.12 Å (180°), all parallel.", "This is the lowest state found from 13 collinear starts. The list's distances and energies, per Cu or Co atom, are from rougher runs with fewer k-points, on the structure relaxed from parallel spins. With the two compared states relaxed and with the full k-points, this state lies 139 meV per Cu or Co atom below parallel spins. The list leaves out further states, from −120 up. In the list, the states at −61, −58 and 0 are metals.", "The electrons with a U may settle in several states, and this is the lowest that a search found in this cell.", "The crystal has moments on Cu, which has no U, and in our tests on such compounds the gap in r²SCAN+U was typically a third of HSE06's."]}}